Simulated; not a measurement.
{"material": "Sr(001) on Mo-ended MoC(0001) (tungsten carbide structure)", "family": "metal films on conducting carbides and nitrides", "design": {"metal": "Sr(001)", "substrate": "MoC(0001):Mo"}, "interface": "Sr(001) on Mo-ended MoC(0001) (tungsten carbide structure)", "metal_structure": "fcc", "model": "A clean film on a clean face, at 0 K. It is strained to a common cell with at least six of its atoms to a layer, and never to a smaller one or a multiple of that, even where the two lattices match, so it usually meets the face at many different sites. The work of adhesion is the work to part them, or twice the metal's surface energy if that is less. The contact angle follows from it by the Young–Dupré equation.", "method": "r²SCAN+rVV10 with PAW at 450 eV, in the DFT code. The learned potential PET-MAD searched for the face's reconstruction and the film's placing, and DFT relaxed the lowest that it found, with the ceramic's lower half held and the film's outer layers rigid. There is no dipole correction. Each material's crystal and surface energy, and an insulator's band edges, were calculated once beforehand, and aren't among this design's timed runs.", "check_against_measurements": {"summary": "The work of adhesion was compared with published wetting, mostly read at second hand (Samsonov 1980, Xiao 1996, Nicholas 1998, Frage 2002, and others). Nearly all is of liquid drops, whose works were divided by 0.78, the median ratio of the liquids' measured tensions to the calculated surface energies. Only six pairs on these crystals were scored, too few for a verdict. Changes between Ag, Cu, Co and Ni on TiN were 0.89 J/m² off, against 1.68 for predicting none. The one change of substrate was 2.7 J/m² off, against a single doubtful angle for Co on ZrN, so the least change is supported only for a change of metal. On TiN and TiC, Ag, Cu, Co and Sn came out 0.5 to 1.2 J/m² too high. Pairs that reacted in the laboratory or were disputed were left out, though some are allowed here, such as Co on TiC. The angle was not scored, and the height is unchecked. Those six are all on the rock salt structure. Two that were found later, Cu on Mo₂C and Ag on Ti₂SnC, were missed by 0.1 and 0.2 J/m². The second was calculated to wet fully, so its value is just twice silver's surface energy. The other structures are unchecked, as are films of Sb, Bi and compounds.", "properties": {"work of adhesion": {"bar": "missed, with an error in a change of 1.30 J/m² where at most 0.45 was allowed, on 4 independent changes where 8 were needed", "least_change_taken_as_resolved": "1.5 J/m²"}}}, "warnings": ["This face's ending names its highest atoms, or an ionic crystal's highest cation, which needn't make up its whole outer plane."], "work_of_adhesion_J_per_m2": 0.84, "work_to_part_J_per_m2": 1.63, "work_to_part_before_sides_relax_J_per_m2": 1.66, "work_to_part_by_PET_MAD_J_per_m2": 1.72, "given_back_as_sides_relax_J_per_m2": {"film": 0.02, "ceramic": 0.02}, "contact_angle_degrees": 0, "metal_surface_energy_J_per_m2": 0.42, "ceramic_surface_energy_mean_of_both_faces_J_per_m2": 5.04, "first_layer_above_highest_ceramic_atom_angstrom": 2.92, "first_layer_to_nearest_ceramic_atom": {"Sr–Mo": {"least_angstrom": 2.97, "mean_angstrom": 3.18, "film_atoms": 6, "film_atoms_near_the_least": 5, "near_means_within_angstrom": 0.35}, "Sr–C": {"least_angstrom": 4.32, "mean_angstrom": 4.43, "film_atoms": 6, "film_atoms_near_the_least": 6, "near_means_within_angstrom": 0.35}}, "in_the_top_angstrom_of_a_cell_of_the_bare_face": "1 Mo", "area_angstrom2": 109.7, "film_principal_strains": [0.0163, -0.0221], "angle_as_laid_between_film_shortest_in_plane_bond_and_face_shortest_repeat_degrees": 0.0, "k_mesh": [3, 2, 1], "crystals": ["MoC is indexed in P-6m2, with a = 2.906 Å, c = 2.815 Å, as DFT relaxed it. It started from the Materials Project's entry mp-2305, which PET-MAD relaxed first."], "structure_relaxed_by_PET_MAD": {"cell_angstrom": [[-4.359, 7.55, 0.0], [-8.718, -10.067, 0.0], [0.0, 0.0, 30.011]], "elements": ["Mo", "Mo", "Mo", "Mo", "Mo", "Mo", "Mo", "Mo", "Mo", "Mo", "Mo", "Mo", "Mo", "Mo", "Mo", "C", "C", "C", "C", "C", "C", "C", "C", "C", "C", "C", "C", "C", "C", "C", "Mo", "Mo", "Mo", "Mo", "Mo", "Mo", "Mo", "Mo", "Mo", "Mo", "Mo", "Mo", "Mo", "Mo", "Mo", "C", "C", "C", "C", "C", "C", "C", "C", "C", "C", "C", "C", "C", "C", "C", "Mo", "Mo", "Mo", "Mo", "Mo", "Mo", "Mo", "Mo", "Mo", "Mo", "Mo", "Mo", "Mo", "Mo", "Mo", "C", "C", "C", "C", "C", "C", "C", "C", "C", "C", "C", "C", "C", "C", "C", "Sr", "Sr", "Sr", "Sr", "Sr", "Sr", "Sr", "Sr", "Sr", "Sr", "Sr", "Sr", "Sr", "Sr", "Sr", "Sr", "Sr", "Sr", "Sr", "Sr", "Sr", "Sr", "Sr", "Sr"], "positions_angstrom": [[-10.171, -2.511, 12.244], [-8.71, 0.001, 12.147], [-7.267, 2.53, 12.251], [-5.803, 5.033, 12.221], [-8.695, -5.023, 12.194], [-7.279, -2.511, 12.217], [-5.798, -0.012, 12.251], [-4.354, 2.518, 12.145], [-2.906, 5.039, 12.241], [-7.259, -7.559, 12.245], [-5.812, -5.055, 12.215], [-4.349, -2.515, 12.233], [-2.9, 0.005, 12.223], [-1.444, 2.508, 12.241], [-4.381, 7.533, 12.197], [-10.183, -4.194, 10.876], [-8.724, -1.7, 10.854], [-7.231, 0.856, 10.866], [-5.838, 3.358, 10.86], [-8.721, -6.725, 10.875], [-7.246, -4.186, 10.86], [-5.81, -1.673, 10.876], [-4.368, 0.814, 10.86], [-2.875, 3.37, 10.858], [-11.61, -1.673, 10.872], [-10.193, 0.842, 10.853], [-4.352, -4.197, 10.875], [-2.901, -1.676, 10.87], [-1.461, 0.852, 10.855], [-4.35, 5.858, 10.855], [-10.173, -2.519, 9.431], [-8.717, 0.001, 9.424], [-7.267, 2.519, 9.433], [-5.814, 5.034, 9.424], [-8.718, -5.033, 9.431], [-7.263, -2.517, 9.423], [-5.811, -0.002, 9.432], [-4.359, 2.517, 9.426], [-2.904, 5.034, 9.429], [-7.268, -7.551, 9.431], [-5.811, -5.031, 9.422], [-4.359, -2.516, 9.43], [-2.907, -0.001, 9.424], [-1.451, 2.518, 9.428], [0.001, 0.001, 9.428], [-10.171, -4.194, 8.069], [-8.718, -1.678, 8.069], [-7.265, 0.839, 8.069], [-5.812, 3.356, 8.069], [-8.718, -6.711, 8.069], [-7.265, -4.194, 8.069], [-5.812, -1.678, 8.069], [-4.359, 0.839, 8.069], [-2.906, 3.356, 8.069], [-11.624, -1.678, 8.069], [-5.812, -6.711, 8.069], [-4.359, -4.194, 8.069], [-2.906, -1.678, 8.069], [-1.453, 0.839, 8.069], [-4.359, 5.872, 8.069], [-10.171, -2.516, 6.581], [-8.718, 0.001, 6.581], [-7.265, 2.518, 6.581], [-5.812, 5.034, 6.581], [-8.718, -5.032, 6.581], [-7.265, -2.516, 6.581], [-5.812, 0.001, 6.581], [-4.359, 2.518, 6.581], [-11.624, -5.032, 6.581], [-7.265, -7.549, 6.581], [-5.812, -5.032, 6.581], [-4.359, -2.516, 6.581], [-2.906, 0.001, 6.581], [-10.171, -7.549, 6.581], [-8.718, -10.066, 6.581], [-10.17, -4.193, 5.5], [-8.717, -1.677, 5.5], [-7.264, 0.84, 5.5], [-5.811, 3.357, 5.5], [-8.717, -6.71, 5.5], [-7.264, -4.193, 5.5], [-5.811, -1.677, 5.5], [-4.358, 0.84, 5.5], [-2.905, 3.357, 5.5], [-11.623, -1.677, 5.5], [-5.811, -6.71, 5.5], [-4.358, -4.193, 5.5], [-2.905, -1.677, 5.5], [-1.452, 0.84, 5.5], [-4.358, 5.873, 5.5], [-12.201, -2.019, 15.032], [-15.7, -4.044, 15.093], [-19.105, -6.015, 15.021], [-13.912, 2.024, 14.994], [-13.27, -7.679, 14.928], [-17.205, -9.952, 14.931], [-9.076, -2.72, 18.384], [-12.703, -4.831, 18.389], [-16.332, -6.933, 18.369], [-11.248, 1.043, 18.376], [-14.889, -1.046, 18.388], [-18.524, -3.135, 18.371], [-11.979, -1.887, 21.478], [-15.611, -3.984, 21.478], [-19.244, -6.082, 21.478], [-14.158, 1.888, 21.478], [-13.432, -7.759, 21.478], [-17.064, -9.857, 21.478], [-9.073, -2.726, 24.511], [-12.705, -4.823, 24.511], [-16.338, -6.921, 24.511], [-11.252, 1.049, 24.511], [-14.885, -1.048, 24.511], [-18.517, -3.146, 24.511]]}, "structure_relaxed_by_DFT": {"cell_angstrom": [[-4.359, 7.55, 0.0], [-8.718, -10.067, 0.0], [0.0, 0.0, 30.011]], "elements": ["Mo", "Mo", "Mo", "Mo", "Mo", "Mo", "Mo", "Mo", "Mo", "Mo", "Mo", "Mo", "Mo", "Mo", "Mo", "C", "C", "C", "C", "C", "C", "C", "C", "C", "C", "C", "C", "C", "C", "C", "Mo", "Mo", "Mo", "Mo", "Mo", "Mo", "Mo", "Mo", "Mo", "Mo", "Mo", "Mo", "Mo", "Mo", "Mo", "C", "C", "C", "C", "C", "C", "C", "C", "C", "C", "C", "C", "C", "C", "C", "Mo", "Mo", "Mo", "Mo", "Mo", "Mo", "Mo", "Mo", "Mo", "Mo", "Mo", "Mo", "Mo", "Mo", "Mo", "C", "C", "C", "C", "C", "C", "C", "C", "C", "C", "C", "C", "C", "C", "C", "Sr", "Sr", "Sr", "Sr", "Sr", "Sr", "Sr", "Sr", "Sr", "Sr", "Sr", "Sr", "Sr", "Sr", "Sr", "Sr", "Sr", "Sr", "Sr", "Sr", "Sr", "Sr", "Sr", "Sr"], "positions_angstrom": [[-10.161, -2.518, 12.235], [-8.722, -0.002, 12.178], [-7.274, 2.532, 12.244], [-5.804, 5.034, 12.213], [-8.696, -5.021, 12.2], [-7.279, -2.504, 12.216], [-5.804, -0.016, 12.244], [-4.346, 2.524, 12.177], [-2.923, 5.057, 12.236], [-7.262, -7.541, 12.235], [-5.809, -5.052, 12.215], [-4.361, -2.518, 12.226], [-2.901, 0.007, 12.214], [-1.442, 2.488, 12.235], [-4.373, 7.542, 12.209], [-10.178, -4.198, 10.902], [-8.724, -1.69, 10.881], [-7.246, 0.85, 10.913], [-5.828, 3.352, 10.893], [-8.725, -6.715, 10.902], [-7.255, -4.188, 10.89], [-5.813, -1.679, 10.899], [-4.37, 0.826, 10.894], [-2.882, 3.37, 10.907], [-11.617, -1.674, 10.912], [-10.185, 0.839, 10.88], [-4.36, -4.195, 10.9], [-2.906, -1.678, 10.9], [-1.457, 0.841, 10.884], [-4.358, 5.868, 10.885], [-10.172, -2.517, 9.433], [-8.716, 0.001, 9.426], [-7.265, 2.517, 9.435], [-5.814, 5.033, 9.43], [-8.719, -5.034, 9.43], [-7.264, -2.516, 9.428], [-5.812, 0.0, 9.436], [-4.359, 2.516, 9.428], [-2.904, 5.034, 9.433], [-7.266, -7.551, 9.433], [-5.811, -5.032, 9.428], [-4.359, -2.517, 9.434], [-2.907, -0.001, 9.43], [-1.452, 2.518, 9.433], [0.002, 0.001, 9.43], [-10.171, -4.194, 8.069], [-8.718, -1.678, 8.069], [-7.265, 0.839, 8.069], [-5.812, 3.356, 8.069], [-8.718, -6.711, 8.069], [-7.265, -4.194, 8.069], [-5.812, -1.678, 8.069], [-4.359, 0.839, 8.069], [-2.906, 3.356, 8.069], [-11.624, -1.678, 8.069], [-5.812, -6.711, 8.069], [-4.359, -4.194, 8.069], [-2.906, -1.678, 8.069], [-1.453, 0.839, 8.069], [-4.359, 5.872, 8.069], [-10.171, -2.516, 6.581], [-8.718, 0.001, 6.581], [-7.265, 2.518, 6.581], [-5.812, 5.034, 6.581], [-8.718, -5.032, 6.581], [-7.265, -2.516, 6.581], [-5.812, 0.001, 6.581], [-4.359, 2.518, 6.581], [-11.624, -5.032, 6.581], [-7.265, -7.549, 6.581], [-5.812, -5.032, 6.581], [-4.359, -2.516, 6.581], [-2.906, 0.001, 6.581], [-10.171, -7.549, 6.581], [-8.718, -10.066, 6.581], [-10.17, -4.193, 5.5], [-8.717, -1.677, 5.5], [-7.264, 0.84, 5.5], [-5.811, 3.357, 5.5], [-8.717, -6.71, 5.5], [-7.264, -4.193, 5.5], [-5.811, -1.677, 5.5], [-4.358, 0.84, 5.5], [-2.905, 3.357, 5.5], [-11.623, -1.677, 5.5], [-5.811, -6.71, 5.5], [-4.358, -4.193, 5.5], [-2.905, -1.677, 5.5], [-1.452, 0.84, 5.5], [-4.358, 5.873, 5.5], [-12.006, -1.908, 15.211], [-15.561, -3.962, 15.216], [-19.208, -6.072, 15.164], [-14.159, 1.884, 15.151], [-13.41, -7.753, 15.122], [-17.105, -9.894, 15.134], [-9.066, -2.726, 18.362], [-12.69, -4.839, 18.38], [-16.32, -6.943, 18.337], [-11.243, 1.042, 18.362], [-14.886, -1.036, 18.38], [-18.52, -3.132, 18.336], [-11.975, -1.892, 21.444], [-15.607, -3.989, 21.444], [-19.24, -6.086, 21.444], [-14.154, 1.883, 21.444], [-13.428, -7.764, 21.444], [-17.06, -9.861, 21.444], [-9.069, -2.731, 24.477], [-12.701, -4.828, 24.477], [-16.334, -6.925, 24.477], [-11.248, 1.044, 24.477], [-14.881, -1.053, 24.477], [-18.513, -3.15, 24.477]]}, "work_of_adhesion_is_capped": "The calculated work to part is larger than the metal's own work of cohesion, so the work of adhesion is the latter. The work to part is the interface's, and a margin of under about 0.1 J/m² doesn't settle which would break first.", "run_times": ["search of a film's placings with PET-MAD (114 atoms): 84 s on 16 vCPUs (Intel Xeon).", "r²SCAN+rVV10 relaxation of a slab, 5 runs (24 to 114 atoms): 15 to 364 s each on 16 vCPUs (AMD EPYC, Intel Xeon)."]}